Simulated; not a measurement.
{"formula": "Ca2IrGa2", "space_group": "C2/c", "property": "relaxed structure and formation energy", "method": {"name": "r²SCAN", "program": "dft", "known_error": "On alloys and other crystals with few anions or none in our tests, it missed measured formation enthalpies by 0.05 eV per atom and volumes by 1.5% on average. Its competing phases and elements may have used any of our builds. Put on one zero, their energies agreed within 0.13 meV per atom in nine of ten, but about one magnetic run in fifty ended in another state."}, "notes": ["A learned potential took the relaxation's first steps, and DFT finished it. No distortion of lower symmetry was looked for, except any that an order of spins or orbitals brings, so the crystal may be unstable against one.", "The values with spin–orbit coupling rest on a further run, with no atom moved. All the others leave it out.", "The hull is built from a list of measured and predicted phases of these elements, in the same method. Most of those were relaxed by a learned potential and then loosely by DFT, which in a few left the potential's cell as it was.", "In our tests the cohesive energies of 22 transition metals missed by 0.4 eV per atom on average, and a compound carries its elements' errors in proportion.", "The states at the Fermi level are averaged over about 0.1 eV.", "The formation energy is relative to fcc Ca, fcc Ir and α-Ga.", "Our list of phases has no other structure of this formula, so none was compared."], "values": {"formation_energy_eV_per_atom": -0.612, "energy_above_hull_meV_per_atom": 53, "cohesive_energy_eV_per_atom": 4.01, "band_gap_eV": 0.0, "states_at_fermi_level_per_eV_per_atom": 0.62, "unenhanced_sommerfeld_coefficient_mJ_per_K2_per_mol_of_atoms": 1.45, "density_g_per_cm3": 6.32, "volume_Å3_per_atom": 21.65, "magnetic_order": "none", "formation_energy_with_spin_orbit_eV_per_atom": -0.608, "band_gap_with_spin_orbit_eV": 0.0, "states_at_fermi_level_with_spin_orbit_per_eV_per_atom": 0.62, "dimensions_of_bonding": 3, "is_polar": false, "nearest_neighbours_Å": {"Ir–Ga": 2.5, "Ca–Ga": 3.05}, "neighbours": {"Ca": "6 Ga at 3.05 to 3.21 Å, 4 Ir (1 at 3.30, 2 at 3.32 and 1 at 3.74 Å) and 5 Ca at 3.50 to 3.88 Å", "Ir": "4 Ga (2 at 2.50 and 2 at 2.52 Å) and 8 Ca (2 at 3.30, 4 at 3.32 and 2 at 3.74 Å)", "Ga": "2 Ir at 2.50 and 2.52 Å, 2 Ga at 2.70 and 2.90 Å and 6 Ca at 3.05 to 3.21 Å"}, "lowest_mixture_of_other_formulas": [{"formula": "Ca3Ir2Ga3", "space_group": "Pnma", "share_of_atoms": 0.753, "formation_energy_eV_per_atom": -0.697, "structure_is_from": "the Materials Project"}, {"formula": "Ca8Ga7", "space_group": "P2_13", "share_of_atoms": 0.176, "formation_energy_eV_per_atom": -0.519, "structure_is_by_analogy": true}, {"formula": "Ca2IrGa3", "space_group": "P6_3/mmc", "share_of_atoms": 0.071, "formation_energy_eV_per_atom": -0.687, "structure_is_from": "Alexandria"}], "energy_above_that_mixture_meV_per_atom": 53}, "structure": {"cell": {"a": 9.664, "b": 5.641, "c": 8.1, "beta": 101.28}, "sites": [["Ca", "8f", 0.1523, 0.1094, 0.1637], ["Ir", "4e", 0, 0.61, 0.25], ["Ga", "8f", 0.122, 0.3829, 0.5019]], "relaxed_in": "r²SCAN", "before_relaxation": {"source": "a calculated one from the Alexandria database", "space_group": "C2/c", "cell": {"a": 9.748, "b": 5.706, "c": 8.08, "beta": 101.68}, "sites": [["Ca", "8f", 0.1517, 0.1136, 0.1607], ["Ir", "4e", 0, 0.6175, 0.25], ["Ga", "8f", 0.1235, 0.3788, 0.501]]}}, "notes_on_the_results": {"notes": ["No moments survive from a start with parallel spins."]}, "run_times": {"relaxation_and_ground_state": ["The learned potential PET-MAD, first guess at the structure, which DFT may not use (10 atoms): 10 s on 4 vCPUs (Intel Xeon).", "r²SCAN single point, 2 runs (10 atoms): 13 s (160 k-points, light settings) and 17 s (48 k-points, spin-polarised) on 4 vCPUs (Intel Xeon).", "r²SCAN single point, 2 runs (10 atoms): 8 s (160 k-points, spin-polarised, light settings) and 13 s (405 k-points) on 16 vCPUs (Intel Xeon).", "r²SCAN relaxation (10 atoms, 196 k-points, 5 steps): 15 s on 16 vCPUs (Intel Xeon).", "r²SCAN single point with band energies (10 atoms, 196 k-points, bands at 297 k-points): 9 s on 16 vCPUs (AMD EPYC).", "r²SCAN single point with density of states (10 atoms, 90 k-points, 720-point k-mesh for the density of states): 20 s on 16 vCPUs (Intel Xeon).", "r²SCAN+SOC single point with density of states (10 atoms, 90 k-points, 720-point k-mesh for the density of states): 64 s on 16 vCPUs (Intel Xeon).", "Together these used 37 vCPU-minutes."]}}